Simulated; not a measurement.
{"material": "amorphous Al₄₉Y₃₆Si₁₅ oxide", "family": "silicate glasses and oxynitrides", "design": {"base": "Al", "second": "Si", "second_percent": 15, "third": "Y", "third_percent": 36, "fourth": null, "fourth_percent": 0, "nitrogen": 0}, "nominal_atomic_percent": {"Al": 19.03, "O": 61.17, "Si": 5.83, "Y": 13.98}, "method": "One cell of this glass, which learned potentials quenched from the melt and DFT then relaxed. One cell's values scatter about the glass's. Springs kept the hot anions from pairing. So fast a quench leaves more disorder than a real glass has, and the composition may really crystallise or unmix. VASP then calculated the cells in r²SCAN+rVV10 at one k-point, without spin. A cell counts as relaxed if no force is over 0.15 eV/Å. A learned potential proposes how the ions follow a strain or a field, and directions in which it slides are pinned. That can leave one cell's modulus a fifth too high. The moduli are Voigt's averages, an upper bound. Neighbours are counted within 1.32 times the cation's usual distance to its three nearest anions, and their means are over the cations. The mean bond length averages each kind of bond's median. The formation energy is from the elements' crystals and molecules, whose runs had their own cutoff and k-meshes, with no correction. The electrons' responses are plain r²SCAN's. The spectrum is of independent electrons on a finer mesh, with the empty bands raised by HSE06's shift. Tauc's line is fitted where α is 30,000 to 200,000 per cm, and no gap is given where it ends well below the cells' lowest transitions. The index is at 633 nm, from ε∞ in a finite field, with that spectrum's dispersion.", "check_against_measurements": {"summary": "Against measurements on dense films and bulk glasses of oxides and oxynitrides, this method's mean error, and its root-mean-square error in a change, were: density 1% low and 5% (45 cases); Young's modulus 18% low and 21% (29 cases); index 1% high and 3% (34 cases); dielectric constant κ 3% low and 37% (76 cases); Tauc gap 13% low and 23% (31 cases, and 1 with no value). Over amorphous materials of all sorts, they were 1% high and 2% for 50 bond lengths, and 1% high and 13% for 53 coordination numbers. No formation energy or thermal conductivity was compared.", "properties": {"density": {"bar": "met", "least_change_taken_as_resolved": "12%"}, "Young's modulus": {"bar": "missed, with an error in a change of 21% (23% among films), against a bar of 11% and 64% for predicting no change", "least_change_taken_as_resolved": "26%"}, "refractive index": {"bar": "missed, with an error in a change of 4.1% among films, against a bar of 3.5% and 19% for predicting no change", "least_change_taken_as_resolved": "7%"}, "dielectric constant κ": {"bar": "missed, with an error in a change of 37% (45% among films), against a bar of 15% and 90% for predicting no change", "least_change_taken_as_resolved": "57%"}, "Tauc gap": {"bar": "missed, with an error in a change of 23%, against a bar of 9% and 39% for predicting no change", "least_change_taken_as_resolved": "26%"}, "mean bond length": {"bar": "missed, with an error in a change of 2.7% among films, against a bar of 2% and 22% for predicting no change", "least_change_taken_as_resolved": "4%"}, "mean coordination number": {"bar": "missed, with an error in a change of 13% (15% among films), against a bar of 10% and 69% for predicting no change", "least_change_taken_as_resolved": "17%"}}}, "atoms_in_the_cell": {"Al": 20, "O": 63, "Si": 6, "Y": 14}, "density_g_per_cm3": 3.797, "youngs_modulus_gpa": 111.454, "mean_coordination": 5.225, "mean_bond_length_angstrom": 2.034, "formation_energy_ev_per_atom": -3.398, "static_dielectric_constant": 10.863, "refractive_index": 1.758, "tauc_gap_ev": 5.871, "bulk_modulus_gpa": 86.558, "shear_modulus_gpa": 43.354, "electronic_dielectric_constant": 3.032, "hse06_gap_between_levels_at_gamma_ev": 5.041, "failures": [], "structure_from_the_learned_potential": {"cubic_cell_side_angstrom": 10.929, "positions_angstrom": {"Al": [[1.872, 3.105, 10.805], [1.466, 5.772, 8.335], [0.888, 3.168, 5.633], [9.92, 3.467, 10.551], [8.836, 9.821, 9.455], [8.059, 10.923, 4.008], [4.705, 10.405, 5.248], [0.347, 0.523, 10.244], [8.698, 3.066, 5.233], [1.672, 10.204, 1.822], [2.946, 4.807, 6.114], [7.218, 9.822, 0.877], [1.551, 5.637, 0.178], [0.461, 8.702, 7.875], [7.812, 3.102, 2.243], [8.379, 1.027, 0.614], [5.157, 2.456, 7.123], [7.115, 5.436, 6.953], [0.272, 7.667, 2.867], [9.383, 0.1, 6.403]], "O": [[10.241, 8.776, 9.207], [7.877, 9.129, 3.93], [7.236, 4.716, 2.351], [2.227, 8.987, 8.125], [1.272, 4.463, 6.84], [8.106, 10.883, 2.037], [2.978, 10.0, 5.757], [8.154, 8.735, 10.812], [7.743, 10.545, 6.0], [9.585, 0.16, 10.62], [4.514, 3.902, 6.325], [4.839, 2.714, 3.616], [8.47, 6.495, 7.27], [3.184, 9.326, 1.477], [4.374, 5.3, 2.554], [0.615, 6.681, 4.242], [8.702, 0.348, 8.273], [7.547, 8.97, 8.342], [4.547, 0.559, 2.12], [1.396, 1.553, 5.937], [1.922, 4.166, 1.386], [2.042, 4.432, 9.628], [10.638, 9.727, 6.6], [4.684, 3.92, 0.185], [7.407, 4.158, 5.767], [0.894, 9.231, 3.051], [6.989, 0.298, 10.597], [2.156, 3.826, 4.489], [10.68, 5.028, 10.759], [1.73, 0.684, 2.879], [3.112, 5.888, 7.616], [0.892, 0.57, 8.64], [9.744, 0.314, 4.618], [5.67, 9.234, 1.252], [4.579, 9.414, 3.768], [5.838, 6.185, 0.509], [1.012, 6.776, 1.541], [10.262, 3.843, 5.108], [0.332, 2.298, 10.694], [8.142, 2.368, 3.757], [4.791, 0.893, 6.428], [6.491, 2.067, 1.686], [8.707, 6.876, 4.576], [3.497, 6.097, 5.019], [8.866, 2.73, 0.9], [6.765, 2.044, 7.89], [2.913, 1.852, 0.434], [5.475, 9.243, 6.384], [6.039, 6.508, 5.992], [6.39, 5.184, 8.515], [1.178, 10.175, 0.183], [4.768, 7.679, 8.934], [4.33, 10.709, 9.275], [0.522, 6.974, 7.355], [9.102, 2.006, 6.609], [1.324, 6.901, 9.809], [8.977, 3.006, 9.135], [6.253, 0.481, 4.072], [7.125, 7.191, 2.436], [3.348, 6.212, 0.25], [4.255, 2.55, 8.647], [9.592, 7.806, 2.22], [8.271, 6.073, 0.158]], "Si": [[8.392, 1.968, 8.092], [4.505, 5.327, 0.954], [7.228, 5.996, 1.356], [4.532, 9.778, 2.234], [8.369, 7.763, 3.284], [5.659, 1.487, 2.971]], "Y": [[2.83, 2.426, 2.63], [2.686, 0.361, 7.656], [7.517, 8.29, 6.091], [5.52, 4.94, 4.476], [3.834, 7.833, 6.722], [4.349, 4.741, 9.025], [6.841, 7.186, 9.446], [3.128, 8.586, 10.114], [4.877, 1.517, 10.594], [6.23, 10.65, 7.959], [10.139, 7.293, 10.887], [10.245, 5.974, 5.87], [0.97, 10.639, 4.79], [2.24, 5.647, 3.224]]}}, "structure_relaxed_by_dft": {"cubic_cell_side_angstrom": 10.9, "positions_angstrom": {"Al": [[1.873, 3.099, 10.77], [1.454, 5.756, 8.306], [0.889, 3.159, 5.605], [9.892, 3.475, 10.551], [8.816, 9.804, 9.43], [8.035, 0.02, 4.018], [4.724, 10.378, 5.204], [0.348, 0.536, 10.206], [8.689, 3.036, 5.208], [1.643, 10.17, 1.805], [2.933, 4.798, 6.076], [7.187, 9.788, 0.872], [1.549, 5.635, 0.173], [0.468, 8.672, 7.85], [7.776, 3.074, 2.257], [8.357, 1.022, 0.618], [5.137, 2.455, 7.099], [7.104, 5.415, 6.938], [0.248, 7.636, 2.87], [9.38, 0.121, 6.4]], "O": [[10.219, 8.763, 9.175], [7.858, 9.123, 3.933], [7.231, 4.698, 2.384], [2.232, 8.963, 8.08], [1.251, 4.449, 6.819], [8.066, 10.854, 2.037], [2.987, 9.986, 5.711], [8.139, 8.714, 10.786], [7.735, 10.554, 5.988], [9.561, 0.172, 10.59], [4.51, 3.906, 6.305], [4.818, 2.7, 3.62], [8.443, 6.482, 7.305], [3.147, 9.275, 1.476], [4.378, 5.261, 2.549], [0.603, 6.646, 4.239], [8.684, 0.36, 8.257], [7.539, 8.96, 8.327], [4.517, 0.527, 2.131], [1.405, 1.549, 5.908], [1.92, 4.169, 1.377], [2.039, 4.425, 9.596], [10.611, 9.696, 6.578], [4.656, 3.887, 0.171], [7.425, 4.161, 5.736], [0.848, 9.21, 3.034], [6.965, 0.3, 10.566], [2.168, 3.842, 4.487], [10.663, 5.032, 10.73], [1.715, 0.682, 2.859], [3.091, 5.877, 7.574], [0.888, 0.598, 8.599], [9.728, 0.343, 4.614], [5.636, 9.19, 1.219], [4.574, 9.319, 3.755], [5.836, 6.134, 0.499], [1.008, 6.777, 1.536], [10.243, 3.813, 5.034], [0.327, 2.302, 10.675], [8.068, 2.298, 3.77], [4.786, 0.896, 6.401], [6.452, 2.053, 1.684], [8.666, 6.858, 4.588], [3.502, 6.1, 4.995], [8.843, 2.719, 0.922], [6.744, 2.057, 7.872], [2.896, 1.832, 0.438], [5.483, 9.232, 6.364], [6.031, 6.503, 5.998], [6.388, 5.127, 8.492], [1.163, 10.143, 0.161], [4.781, 7.615, 8.906], [4.309, 10.662, 9.251], [0.506, 6.95, 7.327], [9.101, 2.027, 6.612], [1.33, 6.896, 9.771], [8.947, 3.023, 9.132], [6.195, 0.438, 4.074], [7.066, 7.17, 2.454], [3.339, 6.199, 0.263], [4.224, 2.544, 8.613], [9.54, 7.764, 2.225], [8.268, 6.057, 0.184]], "Si": [[8.371, 1.981, 8.085], [4.492, 5.294, 0.947], [7.212, 5.974, 1.372], [4.505, 9.714, 2.225], [8.322, 7.745, 3.292], [5.623, 1.464, 2.972]], "Y": [[2.807, 2.431, 2.638], [2.689, 0.364, 7.62], [7.52, 8.295, 6.1], [5.524, 4.949, 4.457], [3.848, 7.812, 6.678], [4.337, 4.757, 8.985], [6.871, 7.134, 9.4], [3.148, 8.578, 10.068], [4.852, 1.525, 10.558], [6.212, 10.632, 7.942], [10.129, 7.294, 10.857], [10.205, 5.93, 5.862], [0.972, 10.608, 4.766], [2.257, 5.673, 3.202]]}}, "run_times": ["melt and quench on the learned potential PET-MAD-S 1.6 (with VASP's single points, to correct its pressure), 6 runs (98 to 103 atoms): 3,761 to 7,733 s each on 4 vCPUs (AMD EPYC, Intel Xeon).", "r²SCAN+rVV10 relaxation in VASP, 6 runs (98 to 103 atoms): 472 to 958 s each on 16 vCPUs (AMD EPYC).", "r²SCAN response to a field in VASP, 4 runs (98 to 103 atoms): 957 to 2,070 s each on 16 vCPUs (AMD EPYC, Intel Xeon).", "r²SCAN+rVV10 force constants in VASP, 4 runs (98 to 103 atoms): 652 to 3,336 s each on 16 vCPUs (AMD EPYC, Intel Xeon).", "r²SCAN+rVV10 elastic constants in VASP, 6 runs (98 to 103 atoms): 709 to 3,607 s each on 16 vCPUs (AMD EPYC, Intel Xeon).", "HSE06 levels in VASP, 4 runs (98 to 103 atoms): 112 to 262 s each on 16 vCPUs (AMD EPYC, Intel Xeon).", "r²SCAN optical spectrum in VASP, 4 runs (98 to 103 atoms): 795 to 1,215 s each on 16 vCPUs (AMD EPYC)."]}